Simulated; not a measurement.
{"formula": "BaTi(BO3)2", "space_group": "R-3", "property": "Raman spectrum", "method": {"name": "harmonic modes at Γ, from force constants, Born charges and Raman tensors by perturbation theory in r²SCAN, with Placzek's formula for a powder's areas at 532 nm and 300 K, off resonance", "program": "The DFT code, with our own scripts for the modes, their symmetries and their areas", "known_error": "In our tests on 40 insulators, half of 110 measured Raman lines were met within 1.4%, and nine in ten within 7%; the line of largest area was the one that is measured strongest in 8 of 10 crystals (whose spectra we took from memory), and no efficiency was set against a measured one."}, "notes": ["Strongest means of largest area. Widths aren't calculated, and a narrow line may stand taller.", "Only a few kinds of bond are examined in naming a mode's motion, so it may also stretch others.", "The remaining notes are on the crystal's structure and ground state.", "The gap in r²SCAN is typically 20 to 30% too narrow, by our tests."], "caution": "Some of these results are doubtful; see the notes after them.", "structure": {"cell": {"a": 5.039, "c": 16.418}, "sites": [["Ba", "3a", 0, 0, 0], ["Ti", "3b", 0, 0, 0.5], ["B", "6c", 0, 0, 0.2339], ["O", "18f", 0.0239, 0.4671, 0.9035]], "relaxed_in": "r²SCAN", "starting_structure": "a measured one from the Crystallography Open Database"}, "values": {"lines_allowed_by_symmetry": 8, "strongest_line_cm-1": 1233, "strongest_line_percent_of_area": 34, "strongest_line_efficiency_1e-9_per_cm_per_sr": 250, "total_efficiency_1e-9_per_cm_per_sr": 750, "lines": [{"frequency_cm-1": 130, "symmetry": "Eg", "area_percent_of_strongest": 15, "kinetic_energy_and_motion": "O 90%; shifts BO₃ groups"}, {"frequency_cm-1": 142, "symmetry": "Ag", "area_percent_of_strongest": 1, "kinetic_energy_and_motion": "O 99%; turns BO₃ groups"}, {"frequency_cm-1": 376, "symmetry": "Eg", "area_percent_of_strongest": 79, "kinetic_energy_and_motion": "O 96%; turns BO₃ groups"}, {"frequency_cm-1": 393, "symmetry": "Ag", "area_percent_of_strongest": 60, "kinetic_energy_and_motion": "O 72%, B 28%; shifts BO₃ groups"}, {"frequency_cm-1": 617, "symmetry": "Eg", "area_percent_of_strongest": 14, "kinetic_energy_and_motion": "O 89%; bends BO₃ groups"}, {"frequency_cm-1": 742, "symmetry": "Ag", "area_percent_of_strongest": "<1", "kinetic_energy_and_motion": "B 71%, O 29%; bends BO₃ groups"}, {"frequency_cm-1": 1035, "symmetry": "Ag", "area_percent_of_strongest": 28, "kinetic_energy_and_motion": "O 100%; stretches B–O symmetrically"}, {"frequency_cm-1": 1233, "symmetry": "Eg", "area_percent_of_strongest": 100, "kinetic_energy_and_motion": "B 75%, O 25%; stretches B–O antisymmetrically"}], "optical_modes_by_where_symmetry_allows_them": {"Raman": "4Ag + 4Eg", "infrared": "5Au + 5Eu"}, "mean_electronic_permittivity": 3.82}, "ground_state": {"method": "r²SCAN", "program": "dft", "energy_above_hull_meV_per_atom": 0, "magnetic_order": "none"}, "notes_on_the_results": {"notes": ["The line at 376 cm⁻¹ is 79% as strong as the strongest, so the calculation's error could make them change places.", "With a least direct gap of only 2.93 eV in r²SCAN, the Raman strengths are rough, and in our test a gap of 1.2 eV gave ZnO the wrong strongest line. They grow fast as a gap narrows, so any error in the gap shows in them, and a laser of 2.33 eV that is near the real gap, or above it, gives other strengths, by resonance.", "A separate calculation of its harmonic spectrum, by frozen waves, found no imaginary mode at its own wavevectors."]}, "run_times": {"this_property": ["r²SCAN DFPT Γ-point phonons, permittivity and Born charges with their ground state (10 atoms, 162 k-points, further k-points of its own for the field's response): 4 s on one H100 GPU.", "r²SCAN DFPT Raman tensors and χ⁽²⁾ with their ground state (10 atoms, 5×5×5 k-mesh, further k-points of its own for the field's response): 18 s on 16 vCPUs (AMD EPYC).", "Together these used 4.8 vCPU-minutes and 4 s of an H100."]}}